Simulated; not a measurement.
{"step": "CH3CHOH* → CH3COH* + H*", "face": "Rh(111)", "about": "Part of a network of reactions for the thermal atomic layer deposition of Rh on itself. The slab was cut from the crystal at rev-vdW-DF2's lattice (a = 3.811 Å), and is 6.6 Å thick, with its lowest 50% of atoms held. In rev-vdW-DF2's tests of this slab with Cl, CO and an adatom, a finer k-mesh than the energies' moved an energy of adsorption by up to 0.01 eV (0.6%), a wider cell (where the site was the same) by 0.04 eV (2.1%), and more held layers by 0.06 eV (3.0%), where the percentages are of those energies' mean size. The clean slab has no moment in rev-vdW-DF2, but r²SCAN+rVV10 has a magnetic state that is 3 meV an atom lower, which isn't used.", "method": "Plane-wave PAW DFT in our DFT code. rev-vdW-DF2 made the structures and vibrations, from starts that learned potentials proposed, and r²SCAN+rVV10, optB88-vdW and RPBE are single points on those structures. optB88-vdW is close kin to rev-vdW-DF2, so their agreement shows little, and RPBE has no dispersion, so it binds large fragments too weakly. A star marks what is adsorbed. Each fragment is alone in its cell on a clean face, where a film that grows is crowded and rough. Energies are electronic, with no zero-point energy unless they say so. The slab is Rh64, with its lowest 32 atoms held, in a cell of 1.01 nm² by 25 Å, with a dipole correction. Its k-mesh is 2×2 shifted for structures and 3×3 shifted for energies, which are extrapolated from a Gaussian smearing of 0.2 eV. Each energy had a search for lower electronic states. rev-vdW-DF2's also tested for a magnet, and the other methods have spin only where it found one. Wavenumbers are with the slab held still, so by the reduced mass the stretch of a bond to one of its atoms is too low, by up to about half where that atom is much the lighter. Reactants and products are each at their lowest found, and apart, from runs that aren't among those timed here. Atoms count as bonded within 1.22 times the sum of their covalent radii plus 0.1 Å, and hollows of different stacking aren't told apart.", "search": "The learned potential PET-MAD began 18 scans and 40 guesses with the bonds half made, and refined the lowest, which it also tried at 24 other places. Another learned potential climbed from 32 copies of the lowest tops. DFT tried 4 of the lowest paths, and a lower one may exist. Moves between sites and conformers are taken to be faster than the step. One calculator jumped between all these structures, which is the likely cause of any warning on its trajectory's energy.", "known_errors": ["Against 15 barriers of small molecules on Ru, Rh, Ir and NiAl, derived from measurements (three are those of functionals that match molecular beams, one of them RPBE), the mean absolute error was 0.41 eV (46% of the mean size) in rev-vdW-DF2, 0.50 (55%) in r²SCAN+rVV10, 0.35 (39%) in optB88-vdW and 0.16 (18%) in RPBE. On average rev-vdW-DF2 put the 7 from the gas 0.56 eV (77%) too low, the 5 splittings on the surface 0.29 eV (31%) too low and the 3 recombinations 0.28 eV (22%) too high. In rev-vdW-DF2, 29 differences between them of over 0.2 eV (0.87 on average) were 58% off, and 86% had the right sign. So rev-vdW-DF2 missed our pass mark (0.2 eV and 25%, with differences under 50% off and 85% right in sign). RPBE met it. Trends between faces are barely tested. No measured case had a halogen, a precursor or a large ligand, or was on Mo or a silicide.", "A random 162 steps were searched again on PET-MAD alone, about three times as hard and from another seed. In rev-vdW-DF2 its top was over 0.1 eV lower (about 14% of a typical barrier) in 24, and that much higher in 11. Only 10 of the lower ones were converged saddles that lead to the products, and those were at most 0.5 eV lower.", "As a test of the program alone, VASP made r²SCAN+rVV10 single points on the same structures for 1099 steps of smaller fragments without spin. Its barriers differed from our DFT code's by a mean 0.004 eV (0.6% of their mean size), and by at most 0.03."], "outcome": "The top is a saddle that was converged on DFT's forces, with a negative curvature along its mode. DFT relaxations from its two sides gave the structures before and after it. Those could stop at 0.05 eV/Å, so either may be a shelf and no true minimum.", "top_above_the_reactants_eV": {"rev-vdW-DF2": 0.36, "r²SCAN+rVV10": 0.31, "optB88-vdW": 0.47, "RPBE": 0.5, "range": "0.19 eV, 46% of their mean size (0.16 eV without RPBE)"}, "reaction_energy_eV": {"rev-vdW-DF2": -0.32, "r²SCAN+rVV10": -0.33, "optB88-vdW": -0.25, "RPBE": -0.41, "range": "0.16 eV, 49% of their mean size (0.08 eV without RPBE)", "signs": "agree"}, "rates": {"about": "By transition-state theory, at kT/h over the highest in free energy of the top and the two sides, with no tunnelling, diffusion or count of equivalent paths. Where two fragments meet, a constant is per site, and is to be multiplied by both coverages. The adsorbate's atoms vibrate harmonically on a rigid slab, with imaginary modes and those under 50 cm⁻¹ raised to that, which understates the entropy of what is loosely bound.", "°C": [200, 300, 400], "forward": {"rev-vdW-DF2_zero_point_change_to_the_top_eV": -0.15, "rev-vdW-DF2_prefactor_over_the_top_at_300_°C_per_s": "3.2e+12", "log10_rate_constant_per_s": {"rev-vdW-DF2": [10.2, 10.6, 11.0], "r²SCAN+rVV10": [10.7, 11.1, 11.4], "optB88-vdW": [9.0, 9.7, 10.2], "RPBE": [8.7, 9.5, 10.0], "range": [2.0, 1.6, 1.4], "range_without_RPBE": [1.7, 1.4, 1.2]}}, "backward": {"rev-vdW-DF2_zero_point_change_to_the_top_eV": 0.0, "rev-vdW-DF2_prefactor_over_the_top_at_300_°C_per_s": "3.5e+11", "log10_rate_constant_per_s": {"rev-vdW-DF2": [4.2, 5.5, 6.4], "r²SCAN+rVV10": [4.6, 5.8, 6.7], "optB88-vdW": [3.8, 5.2, 6.1], "RPBE": [1.8, 3.5, 4.8], "range": [2.8, 2.3, 1.9], "range_without_RPBE": [0.8, 0.6, 0.6]}}}, "in_rev-vdW-DF2": {"apart": {"CH3CHOH*": "C to 1 Rh; O to 1 Rh", "CH3COH*": "C to 1 Rh", "H*": "H to 3 Rh"}, "along_the_path": {"before": {"eV_against_the_top_on_the_structures_mesh": -0.35, "parting_C5–H6_Å": 1.1, "bonded": "C to 1 Rh; O to 1 Rh"}, "top": {"eV_against_the_top_on_the_structures_mesh": 0.0, "parting_C5–H6_Å": 1.49, "bonded": "C to 2 Rh; H to 1 Rh; O to 1 Rh"}, "after": {"eV_against_the_top_on_the_structures_mesh": -0.7, "parting_C5–H6_Å": 2.85, "bonded": "C to 2 Rh; H to 3 Rh; O to 1 Rh"}}, "at_the_top": {"bonds_to_the_slab_Å": {"C5–Rh(s)": [2.08, 2.11], "H6–Rh(s)": [1.62], "O7–Rh(s)": [2.25]}, "own_bonds_Å": {"C1–H2": 1.1, "C1–H3": 1.1, "C1–H4": 1.1, "C1–C5": 1.52, "C5–O7": 1.46, "O7–H8": 0.98}, "bader_charge_e": -0.11, "bader_charges_e": {"C1": 0.03, "H2": 0.02, "H3": 0.02, "H4": 0.03, "C5": 0.21, "H6": 0.01, "O7": -1.0, "H8": 0.56}, "work_function_eV": {"clean": 5.43, "with_it": 4.67}, "d_band_centre_of_the_bonded_atoms_when_clean_eV": -1.77, "largest_move_of_a_slab_atom_Å": 0.14, "wavenumbers_cm-1": "682i 117 153 179 221 261 321 417 503 545 630 772 979 1012 1036 1178 1341 1400 1409 1933 2908 2976 2993 3501", "structure_Å": "C1 0.00 0.00 2.91; H2 -0.53 -0.46 3.76; H3 0.40 0.98 3.22; H4 0.85 -0.64 2.63; C5 -0.93 0.18 1.72; H6 -1.52 -1.19 1.76; O7 -2.14 0.88 2.14; H8 -1.87 1.76 2.48; Rh(s) -0.08 1.16 0.10; Rh(s) -1.40 -1.15 0.14; Rh(s) -2.82 1.23 0.02"}}, "run_times": ["a search for a fragment's poses with the learned potential PET-MAD (72 atoms): 464 s on 16 vCPUs (AMD EPYC).", "a search for a step's saddles with the learned potential PET-MAD (72 atoms): 778 s on 16 vCPUs (AMD EPYC).", "rev-vdW-DF2 search for a saddle and its ends in our DFT code, with the learned potential PET-MAD choosing the steps, 2 runs (72 atoms): 715 to 1,040 s each on 16 vCPUs (AMD EPYC).", "rev-vdW-DF2 relaxation of a slab in our DFT code (64 atoms): 27 s on 16 vCPUs (AMD EPYC).", "rev-vdW-DF2 single point on a slab in our DFT code, with a search for lower electronic states, 3 runs (64 to 72 atoms): 18 to 448 s each on 16 vCPUs (AMD EPYC).", "r²SCAN+rVV10 single point on a slab in our DFT code, with a search for lower electronic states, 2 runs (64 to 72 atoms): 101 to 217 s each on 16 vCPUs (AMD EPYC).", "optB88-vdW single point on a slab in our DFT code, with a search for lower electronic states, 2 runs (64 to 72 atoms): 40 to 77 s each on 16 vCPUs (AMD EPYC).", "RPBE single point on a slab in our DFT code, with a search for lower electronic states, 2 runs (64 to 72 atoms): 29 to 79 s each on 16 vCPUs (AMD EPYC).", "searches for saddles and their ends with a learned potential, and not DFT (72 atoms): 16 s on one shared H100.", "rev-vdW-DF2 force constants of an adsorbate by finite differences in our DFT code, 2 runs (72 atoms): 467 to 660 s each on 16 vCPUs (AMD EPYC)."]}